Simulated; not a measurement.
{"formula": "Sc5Al", "space_group": "P4/mmm", "property": "plasma frequency and Fermi velocity", "method": {"name": "r²SCAN", "program": "The DFT code and BoltzTraP2 26.3.1", "known_error": "In our tests on 28 metals, its plasma frequencies missed the measured ones by 13% in the median and were mostly too high, most of all in the magnets Fe and FeSn, at 1.7 and 2.6 times the measured."}, "notes": ["BoltzTraP2 interpolated the bands from 156 irreducible k-points. The sums over the Fermi surface are at 300 K, without spin–orbit coupling. The plasma frequency is Drude's, unscreened. All electrons are taken to have one mean free path λ, which isn't calculated. Correlations that make electrons heavier are left out.", "These are the figures of the magnetic order that is given, and can change much with that order.", "The remaining notes are on the crystal's structure and ground state.", "r²SCAN can give a metal moments that are too large, or that the real one lacks, and can choose the wrong order."], "caution": "The crystal's structure or ground state is in some doubt; see the notes after the results.", "structure": {"cell": {"a": 3.35, "c": 12.454}, "sites": [["Sc", "1a", 0, 0, 0], ["Sc", "2g", 0, 0, 0.3577], ["Sc", "2h", 0.5, 0.5, 0.1811], ["Al", "1d", 0.5, 0.5, 0.5]], "relaxed_in": "r²SCAN", "starting_structure": "a calculated one from the Alexandria database"}, "values": {"plasma_frequency_eV": 2.24, "rms_fermi_velocity_1e5_m_per_s": 2.81, "resistivity_times_mean_free_path_1e-16_ohm_m2": 29.5, "lowest_plasma_frequency_eV": 1.03, "highest_plasma_frequency_eV": 2.64, "resistivity_times_mean_free_path_along_best_axis_1e-16_ohm_m2": 21.6, "resistivity_times_mean_free_path_along_worst_axis_1e-16_ohm_m2": 110, "spin_polarisation_of_current_percent": 35}, "ground_state": {"method": "r²SCAN", "program": "dft", "energy_above_hull_meV_per_atom": 64, "magnetic_order": "ferrimagnetic", "kind_of_order_is_decided_in_this_method": false}, "notes_on_the_results": {"notes": ["The plasma frequency is 2.64 eV in the ab plane and 1.03 along c, with a root mean square of 2.24.", "The resistivity times λ is 21.6 × 10⁻¹⁶ Ω m² in the ab plane and 110 along c, with a harmonic mean of 29.5.", "The mean plasma frequency is 1.84 eV for the majority spin and 1.28 eV for the minority spin, which add in squares. In these sums the two spins have 0.39 and 0.18 states per eV and atom, with root-mean-square velocities of 2.79 and 2.85 × 10⁵ m/s. With one relaxation time, the current's spin polarisation is 35%, in favour of the majority spin.", "The remaining notes are on the crystal's structure and ground state.", "The magnetic order is undecided, since the lowest states are too close to rank with confidence.", "In its magnetic order, a distortion shifts atoms by up to 0.07 Å, which is averaged out in the structure that is given."]}, "run_times": {"this_property": ["r²SCAN single point with band energies, 3 runs (6 atoms, 676 k-points, spin-polarised): from 15 s (bands at 70 k-points) to 39 s (bands at 320 k-points) on 16 vCPUs, summing to 73 s.", "BoltzTraP2, band interpolation and Boltzmann transport, 2 runs (6 atoms, 11 bands): 6 s (70 irreducible k-points) and 6 s (156 irreducible k-points) on 4 vCPUs (AMD EPYC).", "Together these used 20 vCPU-minutes."]}}